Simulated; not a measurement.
{"series": "Ions by the loss of NMe3 from InMeₙ(NMe3), in the gas", "what_changes": "the number of Me ligands, n", "about": "These values are gathered from the members' own records, and the series may have further members that aren't given here. A pair of members is compared in the methods that have both. The methods disagree on it if two put it in opposite orders, each by more than any stated margin, and it's otherwise too close to tell if one is within that margin. Signs are counted likewise. A percentage is null where the mean size is within the margin. Agreement between methods doesn't show that they're right.", "quantities": [{"quantity": "the threshold at 0 K of dissociative ionisation, in eV", "methods_and_checks": ["A threshold is the least energy that an electron has to bring for the parts at rest, with no barrier or resonance calculated, and a negative one means that the step gives out energy. Single points in PySCF, in a triple-zeta basis with diffuse functions (quadruple zeta for CCSD(T)), on ωB97X-D3(BJ) structures, with a shared spin–orbit shift and, unless the value is vertical, zero-point energy. A member may never have been made. Each ion has the lowest form that any start reached. Other isomers weren't searched for, and may lie lower. The check that follows covers only the members that are marked as within it. On 16 measured thresholds of dissociative ionisation (of halomethanes, three hydrides and three carbonyls), ωB97M-V is off by a mean of 0.25 eV (2.1%), which passes the limit of 3% that was set beforehand, as do its trends."], "members": [{"member": "e⁻ + In(NMe3) → In⁺ + NMe3 + 2 e⁻", "ωB97M-V": 6.1, "PBE0-D3(BJ)": 6.24, "r²SCAN-D4": 6.35, "B2GP-PLYP-D3(BJ)": 6.19, "CCSD(T)": 6.14}, {"member": "e⁻ + InMe(NMe3) → InMe⁺ + NMe3 + 2 e⁻", "ωB97M-V": 7.87, "PBE0-D3(BJ)": 7.76, "r²SCAN-D4": 7.77, "B2GP-PLYP-D3(BJ)": 7.84, "CCSD(T)": 7.93}, {"member": "e⁻ + InMe2(NMe3) → InMe2⁺ + NMe3 + 2 e⁻", "ωB97M-V": 6.5, "PBE0-D3(BJ)": 6.44, "r²SCAN-D4": 6.58, "B2GP-PLYP-D3(BJ)": 6.5, "CCSD(T)": 6.61}, {"member": "e⁻ + InMe3(NMe3) → InMe3⁺ + NMe3 + 2 e⁻", "ωB97M-V": 8.91, "PBE0-D3(BJ)": 8.67, "r²SCAN-D4": 8.59, "B2GP-PLYP-D3(BJ)": 8.84}], "agreement": {"margin": 0.05, "all methods": {"on_each_member's_sign": {"agree": 4, "disagree": 0}, "on_each_pair's_order": {"agree": 6, "disagree": 0}}, "PBE0-D3(BJ) against ωB97M-V": {"on_each_member's_sign": {"agree": 4, "disagree": 0}, "on_each_pair's_order": {"agree": 6, "disagree": 0}, "mean_difference": -0.0675, "mean_absolute_difference_as_percent_of_the_mean_size": 1.9, "mean_absolute_difference_in_changes_between_members_as_percent_of_their_mean_size": 12.1}, "r²SCAN-D4 against ωB97M-V": {"on_each_member's_sign": {"agree": 4, "disagree": 0}, "on_each_pair's_order": {"agree": 6, "disagree": 0}, "mean_difference": -0.0225, "mean_absolute_difference_as_percent_of_the_mean_size": 2.6, "mean_absolute_difference_in_changes_between_members_as_percent_of_their_mean_size": 19.3}, "B2GP-PLYP-D3(BJ) against ωB97M-V": {"on_each_member's_sign": {"agree": 4, "disagree": 0}, "on_each_pair's_order": {"agree": 6, "disagree": 0}, "mean_difference": -0.0025, "mean_absolute_difference_as_percent_of_the_mean_size": 0.6, "mean_absolute_difference_in_changes_between_members_as_percent_of_their_mean_size": 5.2}, "CCSD(T) against ωB97M-V": {"on_each_member's_sign": {"agree": 3, "disagree": 0}, "on_each_pair's_order": {"agree": 3, "disagree": 0}, "mean_difference": 0.07, "mean_absolute_difference_as_percent_of_the_mean_size": 1.0, "mean_absolute_difference_in_changes_between_members_as_percent_of_their_mean_size": 4.0}}}, {"quantity": "the threshold at 0 K of dissociative attachment, with the electron on what remains, in eV", "methods_and_checks": ["A threshold is the least energy that an electron has to bring for the parts at rest, with no barrier or resonance calculated, and a negative one means that the step gives out energy. Single points in PySCF, in a triple-zeta basis with diffuse functions (quadruple zeta for CCSD(T)), on ωB97X-D3(BJ) structures, with a shared spin–orbit shift and, unless the value is vertical, zero-point energy. A member may never have been made. Each ion has the lowest form that any start reached. Other isomers weren't searched for, and may lie lower. Thresholds of attachment aren't checked against measurements."], "members": [{"member": "e⁻ + In(NMe3) → In⁻ + NMe3", "note": "One determinant may give only part of the spin–orbit lowering of the free In⁻, so thresholds that produce it may be too high.", "ωB97M-V": 0.1, "PBE0-D3(BJ)": 0.04, "r²SCAN-D4": -0.01, "B2GP-PLYP-D3(BJ)": 0.23, "CCSD(T)": 0.09}, {"member": "e⁻ + InMe(NMe3) → InMe⁻ + NMe3", "ωB97M-V": 0.36, "PBE0-D3(BJ)": 0.25, "r²SCAN-D4": 0.21, "B2GP-PLYP-D3(BJ)": 0.42, "CCSD(T)": 0.35}, {"member": "e⁻ + InMe2(NMe3) → InMe2⁻ + NMe3", "ωB97M-V": -0.55, "PBE0-D3(BJ)": -0.52, "r²SCAN-D4": -0.49, "B2GP-PLYP-D3(BJ)": -0.52, "CCSD(T)": -0.56}, {"member": "e⁻ + InMe3(NMe3) → InMe3⁻ + NMe3", "ωB97M-V": 0.63, "PBE0-D3(BJ)": 0.53, "r²SCAN-D4": 0.47, "B2GP-PLYP-D3(BJ)": 0.69}], "agreement": {"margin": 0.05, "all methods": {"on_each_member's_sign": {"agree": 3, "disagree": 0, "too_close_to_tell": 1}, "on_each_pair's_order": {"agree": 6, "disagree": 0}}, "PBE0-D3(BJ) against ωB97M-V": {"on_each_member's_sign": {"agree": 3, "disagree": 0, "too_close_to_tell": 1}, "on_each_pair's_order": {"agree": 6, "disagree": 0}, "mean_difference": -0.06, "mean_absolute_difference_as_percent_of_the_mean_size": 18.3, "mean_absolute_difference_in_changes_between_members_as_percent_of_their_mean_size": 12.1}, "r²SCAN-D4 against ωB97M-V": {"on_each_member's_sign": {"agree": 3, "disagree": 0, "too_close_to_tell": 1}, "on_each_pair's_order": {"agree": 6, "disagree": 0}, "mean_difference": -0.09, "mean_absolute_difference_as_percent_of_the_mean_size": 29.3, "mean_absolute_difference_in_changes_between_members_as_percent_of_their_mean_size": 18.4}, "B2GP-PLYP-D3(BJ) against ωB97M-V": {"on_each_member's_sign": {"agree": 4, "disagree": 0}, "on_each_pair's_order": {"agree": 6, "disagree": 0}, "mean_difference": 0.07, "mean_absolute_difference_as_percent_of_the_mean_size": 17.1, "mean_absolute_difference_in_changes_between_members_as_percent_of_their_mean_size": 7.9}, "CCSD(T) against ωB97M-V": {"on_each_member's_sign": {"agree": 3, "disagree": 0}, "on_each_pair's_order": {"agree": 3, "disagree": 0}, "mean_difference": -0.01, "mean_absolute_difference_as_percent_of_the_mean_size": 3.0, "mean_absolute_difference_in_changes_between_members_as_percent_of_their_mean_size": 0.0}}}]}